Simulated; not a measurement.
{"formula": "As2O2Cl6", "space_group": "P2_1/c", "property": "electric field gradients and quadrupole couplings", "method": {"name": "r²SCAN+rVV10", "program": "dft", "known_error": "In our tests on 74 crystals, 83 quadrupole couplings of various elements lay typically 10% from the measured ones, and within 25% four times in five, though small ones can be far off."}, "notes": ["The gradients are for atoms at rest. Vzz is the tensor's principal value of largest size. A coupling is the size of eQVzz/h, for the isotope's tabulated quadrupole moment Q (Stone, IAEA, INDC(NDS)-0833, 2021). A site's number counts its element's sites in the structure's order.", "The remaining notes are on the crystal's structure and ground state.", "In a crystal of molecules, the gap in r²SCAN+rVV10 was typically 35 to 45% narrower than by G₀W₀ in our tests."], "caution": "The crystal's structure or ground state is in some doubt; see the notes after the results.", "values": {"sites": {"As": {"Vzz_1e21_V_per_m2": -5.91, "asymmetry": 0.15, "isotope": "75As", "quadrupole_coupling_size_MHz": 44.5, "highest_NQR_line_MHz": 22.3}, "O": {"Vzz_1e21_V_per_m2": 13.3, "asymmetry": 0.57, "isotope": "17O", "quadrupole_coupling_size_MHz": 8.21, "highest_NQR_line_MHz": 2.33}, "Cl1": {"Vzz_1e21_V_per_m2": 33.7, "asymmetry": 0.17, "Vzz_axis": "towards a neighbouring As", "isotope": "35Cl", "quadrupole_coupling_size_MHz": 66.7, "highest_NQR_line_MHz": 33.5}, "Cl2": {"Vzz_1e21_V_per_m2": 29.7, "asymmetry": 0.03, "Vzz_axis": "towards a neighbouring As", "isotope": "35Cl", "quadrupole_coupling_size_MHz": 58.6, "highest_NQR_line_MHz": 29.3}, "Cl3": {"Vzz_1e21_V_per_m2": 33.3, "asymmetry": 0.2, "Vzz_axis": "towards a neighbouring As", "isotope": "35Cl", "quadrupole_coupling_size_MHz": 65.9, "highest_NQR_line_MHz": 33.1}}}, "structure": {"cell": {"a": 8.041, "b": 6.065, "c": 10.181, "beta": 112.21}, "sites": [["As", "4e", 0.1602, 0.0597, 0.4884], ["O", "4e", 0.0211, 0.6925, 0.9938], ["Cl", "4e", 0.1552, 0.5407, 0.7866], ["Cl", "4e", 0.2963, 0.1242, 0.9901], ["Cl", "4e", 0.3819, 0.5724, 0.1625]], "relaxed_in": "r²SCAN+rVV10", "starting_structure": "a calculated one from the Materials Project"}, "ground_state": {"method": "r²SCAN+rVV10", "program": "dft", "energy_above_hull_meV_per_atom": 0, "magnetic_order": "none"}, "notes_on_the_results": {"notes": ["By Löwdin's projections, Cl1's p orbital along the axis of Vzz holds 1.36 electrons, and the two across it 1.93 each on average; Cl2's p orbital along the axis of Vzz holds 1.44 electrons, and the two across it 1.94 each on average; Cl3's p orbital along the axis of Vzz holds 1.37 electrons, and the two across it 1.93 each on average. These counts move charge from anions to cations, so they compare only between sites with like neighbours, and to about 0.03 electron. In our tests such counts followed large changes of a gradient, but not always those of about 10%.", "The remaining notes are on the crystal's structure and ground state.", "Learned potentials relaxed some other structures of this formula and put them higher, and DFT didn't calculate them, so one may still be lower."]}, "run_times": {"this_property": ["r²SCAN+rVV10 single point with electric field gradients (20 atoms, 100 k-points): 13 s on 16 vCPUs (AMD EPYC).", "r²SCAN+rVV10 single point (20 atoms, 100 k-points): 21 s on 16 vCPUs (AMD EPYC).", "Together these used 9.1 vCPU-minutes."]}}